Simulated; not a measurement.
{"formula": "ScMn2Al", "space_group": "P4mm", "property": "plasma frequency and Fermi velocity", "method": {"name": "r²SCAN", "program": "The DFT code and BoltzTraP2 26.3.1", "known_error": "In our tests on 28 metals, its plasma frequencies missed the measured ones by 13% in the median and were mostly too high, most of all in the magnets Fe and FeSn, at 1.7 and 2.6 times the measured."}, "notes": ["BoltzTraP2 interpolated the bands from 390 irreducible k-points. The sums over the Fermi surface are at 300 K, without spin–orbit coupling. The plasma frequency is Drude's, unscreened. All electrons are taken to have one mean free path λ, which isn't calculated. Correlations that make electrons heavier are left out.", "These are the figures of the magnetic order that is given, and can change much with that order.", "The remaining notes are on the crystal's structure and ground state.", "r²SCAN can give a metal moments that are too large, or that the real one lacks, and can choose the wrong order.", "r²SCAN's large moments on Mn made several metals' volumes over 5% too large in our tests."], "values": {"plasma_frequency_eV": 3.06, "rms_fermi_velocity_1e5_m_per_s": 3.79, "resistivity_times_mean_free_path_1e-16_ohm_m2": 21.3, "lowest_plasma_frequency_eV": 0.57, "highest_plasma_frequency_eV": 3.73, "resistivity_times_mean_free_path_along_best_axis_1e-16_ohm_m2": 14.4, "resistivity_times_mean_free_path_along_worst_axis_1e-16_ohm_m2": 426}, "structure": {"cell": {"a": 3.063, "c": 7.1}, "sites": [["Sc", "1a", 0, 0, 0], ["Mn", "1a", 0, 0, 0.4737], ["Mn", "1b", 0.5, 0.5, 0.2713], ["Al", "1b", 0.5, 0.5, 0.6997]], "relaxed_in": "r²SCAN", "starting_structure": "a calculated one from the Alexandria database"}, "ground_state": {"method": "r²SCAN", "program": "dft", "energy_above_hull_meV_per_atom": 81, "magnetic_order": "antiferromagnetic"}, "notes_on_the_results": {"notes": ["The plasma frequency is 3.73 eV in the ab plane and 0.57 along c, with a root mean square of 3.06. On their own k-mesh, these sums have 0.42 states per eV and atom at the Fermi level.", "The resistivity times λ is 14.4 × 10⁻¹⁶ Ω m² in the ab plane and 426 along c, with a harmonic mean of 21.3."]}, "run_times": {"this_property": ["r²SCAN single point with band energies, 5 runs (8 atoms, 676 k-points, spin-polarised): from 16 s (bands at 77 k-points) to 34 s (bands at 320 k-points) on 16 vCPUs (Intel Xeon), summing to 2.2 min.", "BoltzTraP2, band interpolation and Boltzmann transport, 3 runs (8 atoms, 12 bands): from 5 s (77 irreducible k-points) to 7 s (162 irreducible k-points) on 4 vCPUs (AMD EPYC), summing to 18 s.", "Together these used 37 vCPU-minutes."]}}